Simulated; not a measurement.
{"formula": "Cs4RhO5", "space_group": "I4", "property": "effective masses", "method": {"name": "r²SCAN without spin–orbit coupling or phonons, as the bare bands' conductivity masses, averaged over each edge's carriers at 300 K", "program": "The DFT code and BoltzTraP2 26.3.1"}, "notes": ["A carrier's mass is the harmonic mean over directions.", "The distance to the next band is the least at one k-point, among the states within 0.1 eV of the edge.", "The moments are held in their order, which a real crystal may have lost at 300 K. Another order, even of nearly the same energy, can halve or double a heavy mass.", "Values are capped at 50 mₑ. A heavier mass is only rough, and the interpolation's noise can make it far too light.", "The remaining notes are on the crystal's structure and ground state.", "r²SCAN can choose the wrong magnetic order, or give one to a crystal that really has none."], "caution": "Some of these results are doubtful; see the notes after them.", "structure": {"cell": {"a": 8.834, "c": 5.884}, "sites": [["Cs", "8c", 0.105, 0.2986, 0], ["Rh", "2a", 0, 0, 0.4517], ["O", "2a", 0, 0, 0.1401], ["O", "8c", 0.0686, 0.2027, 0.5027]], "relaxed_in": "r²SCAN", "starting_structure": "a calculated one from the Alexandria database"}, "values": {"electron_mass_mₑ": 28, "electron_masses_by_direction_mₑ": {"in the ab plane": 20, "along c": "over 50"}, "electron_density_of_states_mass_mₑ": 16, "effective_density_of_conduction_states_at_300_K_per_cm3": 1.6e+21, "distance_to_the_next_conduction_band_of_its_spin_eV": 0.08, "hole_mass_mₑ": 21, "hole_masses_by_direction_mₑ": {"in the ab plane": 16, "along c": "over 50"}, "hole_density_of_states_mass_mₑ": 20, "effective_density_of_valence_states_at_300_K_per_cm3": 2.2e+21, "distance_to_the_next_valence_band_of_its_spin_eV": 0.0}, "ground_state": {"method": "r²SCAN", "program": "dft", "energy_above_hull_meV_per_atom": 26, "magnetic_order": "antiferromagnetic"}, "notes_on_the_results": {"notes": ["Electrons: 19.9 mₑ in the ab plane and 150 along c, with a harmonic mean of 28.0. Their density-of-states mass, with all bands and valleys, is 15.7 mₑ. At the edge's own wavevector, the next band of its spin lies 0.20 eV higher. Among the states within 0.1 eV of the edge, that vertical distance falls to about 0.08 eV.", "Holes: 15.8 mₑ in the ab plane and 72 along c, with a harmonic mean of 21.3. Their density-of-states mass, with all bands and valleys, is 19.6 mₑ. At the edge's own wavevector, the next band of its spin lies 0.06 eV lower. Among the states within 0.1 eV of the edge, that vertical distance falls to zero.", "The gap of these bands, 1.16 eV, is well under HSE06's, 2.12, so their edges may be other states than the real ones, or have other shapes.", "The magnetic cell is twice as large as the crystal's primitive cell. That folds the bands, so the next band can be the same one, brought from another wavevector.", "The remaining notes are on the crystal's structure and ground state.", "Without a U, the gap in r²SCAN of a compound with moments on an open d shell can be several times too narrow.", "The ground state leaves out spin–orbit coupling, which is strong on Rh, and can change or remove the moments, and with them the order and any gap."], "on_the_method": {"known_error": "We have no test on magnets or on bands as narrow as its electrons' and holes', whose masses depend strongly on the functional, and whose real carriers often hop as small polarons."}}, "run_times": {"this_property": ["r²SCAN single point with band energies, 6 runs (20 atoms, 90 k-points, spin-polarised): from 23 s (bands at 1 k-point) to 2.8 min (bands at 320 k-points) on 16 vCPUs (Intel Xeon), summing to 8.7 min.", "BoltzTraP2, band interpolation and Boltzmann transport (20 atoms, 18 bands, 146 irreducible k-points): 5 s on 4 vCPUs (AMD EPYC).", "Together these used 2.3 vCPU-hours."]}}